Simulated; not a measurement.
{"formula": "Ir2Ga", "space_group": "Cmc2_1", "property": "Bader charges", "method": {"name": "r²SCAN, with Bader's analysis of the density", "program": "our DFT code", "known_error": "In our tests on over 100 crystals, our DFT code's and VASP's mean charges of an element differed by 0.01 e in the median, and by about 0.3 e at most, in perchlorates, where our DFT code's match a calculation with all the electrons."}, "notes": ["Sites are numbered by element in the order of the structure's list, and are given only where an element's atoms differ by 0.05 e or more.", "A Bader charge is not an oxidation state: in a salt it's usually smaller, and in an alloy it also counts how the atoms share the space.", "Our own script averages the atoms' charges, and gives any maximum of the density on a bond between two like atoms of a non-metal or metalloid to those atoms.", "Electrons between the atoms, as in an electride, count as an atom's unless the density has a maximum there.", "The values leave out spin–orbit coupling."], "caution": "The crystal's structure or ground state is in some doubt; see the notes after the results.", "values": {"mean_charges_e": {"Ir": -0.44, "Ga": 0.87}, "charges_of_unlike_sites_e": {"Ir1": -0.57, "Ir2": -0.3}, "mean_basin_volumes_Å3": {"Ir": 16.3, "Ga": 9.9}}, "structure": {"cell": {"a": 2.812, "b": 12.971, "c": 4.652}, "sites": [["Ir", "4a", 0, 0.0762, 0], ["Ir", "4a", 0, 0.2578, 0.2974], ["Ga", "4a", 0, 0.4111, 0.9682]], "relaxed_in": "r²SCAN", "starting_structure": "a calculated one from the Alexandria database"}, "ground_state": {"method": "r²SCAN", "program": "our DFT code", "energy_above_hull_meV_per_atom": 46, "magnetic_order": "none"}, "notes_on_the_results": {"notes": ["The remaining notes are on the crystal's structure and ground state.", "Another structure of this formula, one from Alexandria in space group P2/m, lies 14 meV per atom below the crystal."]}, "run_times": {"this_property": ["Our DFT code, r²SCAN single point with Bader charges (6 atoms, 1,120 k-points): 30 s on 4 vCPUs (AMD EPYC)."]}}